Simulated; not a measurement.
{"formula": "Li2NpSnCl8", "space_group": "P-1", "property": "magnetic ordering temperature, exchange couplings and magnons", "method": {"name": "r²SCAN+U (U = 1 eV on Np) fit to collinear orders' energies, with a classical Monte Carlo", "program": "The DFT code and UppASD 6.0.2", "known_error": "Our tests had too few crystals with such spins to give its error."}, "notes": ["These values belong to the calculated collinear order, which may well not be the real one, and another order would have others.", "The couplings are from the energies of collinear orders, with the relaxed crystal held. 14 runs were made, in cells of up to 24 atoms. The k-meshes have 16 to 20 points.", "The Curie–Weiss temperature is much rougher than an ordering temperature, and can have the wrong sign where couplings compete.", "With the same couplings, quantum spins S would have mean-field and Curie–Weiss temperatures (S + 1)/S times as large as these classical ones.", "With a U the couplings and magnons may still be too strong. Classical spins order too low, which can hide that in the temperature.", "The remaining notes are on the crystal's structure and ground state.", "The ground state's moments on neptunium are the spins alone, without the orbital moments that spin–orbit coupling brings. The real moments on neptunium, and their order, may be quite different, or they may vanish.", "r²SCAN+U can choose the wrong magnetic order, or give one to a crystal that really has none."], "caution": "The crystal's structure or ground state is in some doubt; see the notes after the results.", "values": {"curie_temperature_K": null}, "structure": {"cell": {"a": 6.459, "b": 6.634, "c": 8.456, "alpha": 72.45, "beta": 89.97, "gamma": 78.84}, "sites": [["Li", "2i", 0.4559, 0.3595, 0.6751], ["Np", "1a", 0, 0, 0], ["Sn", "1b", 0, 0, 0.5], ["Cl", "2i", 0.1144, 0.2259, 0.1771], ["Cl", "2i", 0.1135, 0.2437, 0.7117], ["Cl", "2i", 0.3712, 0.7517, 0.0557], ["Cl", "2i", 0.3981, 0.7353, 0.5527]], "relaxed_in": "r²SCAN+U (U = 1 eV on Np)", "starting_structure": "a calculated one from the Alexandria database"}, "ground_state": {"method": "r²SCAN+U", "program": "dft", "energy_above_hull_meV_per_atom": 85, "magnetic_order": "ferromagnetic", "kind_of_order_is_decided_in_this_method": false}, "notes_on_the_results": {"notes": ["Because of the f moments of Np, none of the figures below is given as a value.", "They are fitted to E = −Σ J e·e over pairs of unit vectors, so a positive J favours parallel spins. There are 5 couplings, out to 9.0 Å, which take in those of longer bonds. Of the couplings, 2 are too small to tell from none, and taken as none. The fit misses the energies by 0.00 meV per spin, where those energies span 0.10 meV per spin. The spins are Np 3.0 μB, by the orders' net moments. Spin–orbit coupling is left out, and the functional describes the f moments of Np badly, so what follows may be far from the truth.", "The chief couplings in meV, each with the first atom's number of such neighbours: Np–Np −0.02 (2 at 6.46 Å), +0.01 (2 at 8.32 Å), +0.03 (2 at 8.46 Å).", "All of one atom's couplings add up to: Np +0.03 meV.", "Cooled in UppASD, the model ends in another collinear order, 0.03 meV per spin below this order. That gain is 65.2% of the cooled state's energy. In that state the Np–Np pairs at 6.46 Å that are parallel in this order have a mean cosine of −1.00.", "In a classical Monte Carlo (UppASD) the cooled state orders at 0.25 K, against 0.38 K in mean field. That state isn't the collinear order that was calculated. The Curie–Weiss temperature is +0.13 K for these classical spins.", "The remaining notes are on the crystal's structure and ground state.", "The magnetic order is undecided, since the lowest states are too close to rank with confidence.", "The gap depends on the order: in r²SCAN+U and on the same k-points, another state, with opposed spins and no net moment, has a gap that is 0.06 eV wider."]}, "run_times": {"this_property": ["r²SCAN+U single point, 14 runs (24 atoms, spin-polarised): from 13 s (18 k-points) to 76 s (16 k-points) on 16 vCPUs, summing to 9.9 min.", "UppASD, classical Heisenberg Monte Carlo temperature scan with the model's ground state (1 spin and 3 couplings per cell, supercells of some thousands of spins): 33 s on 16 vCPUs (AMD EPYC).", "Together these used 2.8 vCPU-hours."]}}